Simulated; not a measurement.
{"formula": "Ba2Zn7F18", "space_group": "P-1", "property": "spin–orbit splittings at the band edges", "method": {"name": "r²SCAN with spin–orbit coupling", "program": "dft", "known_error": "In our tests on 11 semiconductors with no atom heavier than tellurium, r²SCAN's split-off energies were typically 5% under the measured ones (in Carrier and Wei, arXiv:cond-mat/0403409), while its gaps are usually too narrow, and its spin splittings have had only one test against measurement (Sakano et al., arXiv:1205.3005)."}, "notes": ["The bands, and so the gap, were made self-consistent with spin–orbit coupling, with no atom moved.", "The crystal has an inversion, which with time reversal keeps every level twofold, so no band's spins are split.", "Coordinates of k are in the reciprocal axes of the conventional cell.", "The remaining notes are on the crystal's structure and ground state.", "The gap of a halide in r²SCAN is typically 25 to 35% too narrow, by our tests."], "values": {"r²SCAN_gap_without_the_coupling_eV": 4.98, "r²SCAN_gap_with_the_coupling_eV": 4.97, "valence_top_at": "near k = (0.25, −0.08, 0.42)", "conduction_bottom_at": "Γ", "valence_spin_splitting_meV": 0, "valence_spin_splitting_coefficient_α_eV_Å": 0, "conduction_spin_splitting_meV": 0, "conduction_spin_splitting_coefficient_α_eV_Å": 0}, "structure": {"cell": {"a": 7.015, "b": 7.298, "c": 7.484, "alpha": 94.25, "beta": 92.98, "gamma": 116.28}, "sites": [["Ba", "2i", 0.3152, 0.689, 0.1316], ["Zn", "1a", 0, 0, 0], ["Zn", "2i", 0.1792, 0.3804, 0.6941], ["Zn", "2i", 0.1913, 0.8717, 0.6794], ["Zn", "2i", 0.391, 0.2693, 0.3773], ["F", "2i", 0.0803, 0.283, 0.9299], ["F", "2i", 0.0925, 0.126, 0.263], ["F", "2i", 0.101, 0.6048, 0.7832], ["F", "2i", 0.1107, 0.7736, 0.4244], ["F", "2i", 0.2835, 0.0093, 0.9442], ["F", "2i", 0.2994, 0.1769, 0.6227], ["F", "2i", 0.3194, 0.5119, 0.4726], ["F", "2i", 0.4797, 0.561, 0.8233], ["F", "2i", 0.4982, 0.9264, 0.6838]], "relaxed_in": "r²SCAN", "starting_structure": "a measured one from the Crystallography Open Database"}, "ground_state": {"method": "r²SCAN", "program": "dft", "energy_above_hull_meV_per_atom": 0, "magnetic_order": "none"}, "notes_on_the_results": {"notes": ["Without the coupling, neither edge is a threefold level that lies clear of the other bands, so no split-off energy is given."]}, "run_times": {"this_property": ["r²SCAN+SOC single point with band energies (27 atoms, 36 k-points, with a search for the band edges over many further k-points): 31 s on 16 vCPUs (AMD EPYC)."]}}